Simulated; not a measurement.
{"formula": "SrZn2GaGe", "space_group": "Imm2", "property": "plasma frequency and Fermi velocity", "method": {"name": "r²SCAN", "program": "The DFT code and BoltzTraP2 26.3.1", "known_error": "In our tests on 28 metals, its plasma frequencies missed the measured ones by 13% in the median and were mostly too high, most of all in the magnets Fe and FeSn, at 1.7 and 2.6 times the measured."}, "notes": ["BoltzTraP2 interpolated the bands from 331 irreducible k-points. The sums over the Fermi surface are at 300 K, without spin–orbit coupling. The plasma frequency is Drude's, unscreened. All electrons are taken to have one mean free path λ, which isn't calculated. Correlations that make electrons heavier are left out."], "structure": {"cell": {"a": 4.236, "b": 4.322, "c": 10.979}, "sites": [["Sr", "2a", 0, 0, 0], ["Zn", "2a", 0, 0, 0.3817], ["Zn", "2b", 0, 0.5, 0.7517], ["Ga", "2b", 0, 0.5, 0.2553], ["Ge", "2a", 0, 0, 0.6124]], "relaxed_in": "r²SCAN", "starting_structure": "a calculated one from the Alexandria database"}, "values": {"plasma_frequency_eV": 4.48, "rms_fermi_velocity_1e5_m_per_s": 8.83, "resistivity_times_mean_free_path_1e-16_ohm_m2": 23.2, "lowest_plasma_frequency_eV": 2.62, "highest_plasma_frequency_eV": 5.32, "resistivity_times_mean_free_path_along_best_axis_1e-16_ohm_m2": 17.1, "resistivity_times_mean_free_path_along_worst_axis_1e-16_ohm_m2": 52.4}, "ground_state": {"method": "r²SCAN", "program": "dft", "energy_above_hull_meV_per_atom": 29, "magnetic_order": "none"}, "notes_on_the_results": {"notes": ["The plasma frequency is 5.32 eV along a, 5.00 along b and 2.62 along c, with a root mean square of 4.48. On their own k-mesh, these sums have 0.20 states per eV and atom at the Fermi level.", "The resistivity times λ is 17.1 × 10⁻¹⁶ Ω m² along a, 19.4 along b and 52.4 along c, with a harmonic mean of 23.2.", "The remaining notes are on the crystal's structure and ground state.", "The crystal lies 29 meV per atom above another structure of this formula, one from OQMD in space group I4mm."]}, "run_times": {"this_property": ["r²SCAN single point with band energies, 3 runs (5 atoms, 480 k-points): from 17 s (bands at 152 k-points) to 36 s (bands at 320 k-points) on 4 vCPUs (AMD EPYC), summing to 81 s.", "BoltzTraP2, band interpolation and Boltzmann transport, 2 runs (5 atoms, 3 bands): 7 s (152 irreducible k-points) and 8 s (331 irreducible k-points) on 4 vCPUs (AMD EPYC).", "Together these used 6.4 vCPU-minutes."]}}